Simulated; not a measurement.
{"formula": "NaYI4", "space_group": "P2/m", "property": "band gap", "method": {"name": "HSE06, without phonons or spin–orbit coupling, but for the values that name the coupling", "program": "dft", "known_error": "In our tests on 150 semiconductors to which it gave 1 to 4 eV, HSE06 missed the measured gap by 0.3 eV on average, and was up to about 1 eV too narrow in ionic ones."}, "notes": ["The change that spin–orbit coupling makes to the gap is from HSE06 made self-consistent with it.", "In our tests on 16 gaps under 4 eV, HSE06 with the coupling was 0.2 eV narrower than measured on average, and it can be 1 eV narrower in an ionic crystal."], "caution": "The crystal's structure or ground state is in some doubt; see the notes after the results.", "values": {"band_gap_eV": 3.24, "gap_type": "direct", "valence_top_at": "Γ", "conduction_bottom_at": "Γ", "least_direct_gap_eV": 3.24, "band_gap_with_spin_orbit_eV": 2.89, "least_direct_gap_with_spin_orbit_eV": 2.89}, "structure": {"cell": {"a": 6.921, "b": 4.395, "c": 7.709, "beta": 90.09}, "sites": [["Na", "1a", 0, 0, 0], ["Y", "1f", 0, 0.5, 0.5], ["I", "2m", 0.2556, 0, 0.6567], ["I", "2n", 0.2515, 0.5, 0.1848]], "relaxed_in": "r²SCAN+rVV10", "starting_structure": "a calculated one from the Alexandria database"}, "ground_state": {"method": "r²SCAN+rVV10", "program": "dft", "energy_above_hull_meV_per_atom": 15, "band_gap_eV": 2.66, "band_gap_with_spin_orbit_eV": 2.34, "magnetic_order": "none"}, "notes_on_the_results": {"notes": ["The remaining notes are on the crystal's structure and ground state.", "Learned potentials relaxed some other structures of this formula and put them higher, and DFT didn't calculate them, so one may still be lower."]}, "run_times": {"this_property": ["HSE06 single point with band energies (6 atoms, 48 k-points, bands at 5 k-points): 20 s on 16 vCPUs (Intel Xeon).", "HSE06 single point (6 atoms, 18 k-points): 8 s on 16 vCPUs (Intel Xeon).", "HSE06+SOC single point (6 atoms, 18 k-points): 47 s on 16 vCPUs (Intel Xeon).", "Together these used 20 vCPU-minutes."]}}